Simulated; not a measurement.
{"formula": "La2Mg12In7", "space_group": "P-3", "property": "Bader charges", "method": {"name": "r²SCAN, with Bader's analysis of the density", "program": "our DFT code", "known_error": "In our tests on over 100 crystals, our DFT code's and VASP's mean charges of an element differed by 0.01 e in the median, and by about 0.3 e at most, in perchlorates, where our DFT code's match a calculation with all the electrons."}, "notes": ["Sites are numbered by element in the order of the structure's list, and are given only where an element's atoms differ by 0.05 e or more.", "A Bader charge is not an oxidation state: in a salt it's usually smaller, and in an alloy it also counts how the atoms share the space.", "Our own script averages the atoms' charges, and gives any maximum of the density on a bond between two like atoms of a non-metal or metalloid to those atoms.", "Electrons between the atoms, as in an electride, count as an atom's unless the density has a maximum there."], "values": {"mean_charges_e": {"La": 1.39, "Mg": 1.38, "In": -2.76}, "charges_of_unlike_sites_e": {"In1": -2.01, "In2": -2.89}, "mean_basin_volumes_Å3": {"La": 27.2, "Mg": 9.1, "In": 52.1}}, "structure": {"cell": {"a": 11.604, "c": 4.534}, "sites": [["La", "2d", "1/3", "2/3", 0.2384], ["Mg", "6g", 0.042, 0.4283, 0.7495], ["Mg", "6g", 0.1111, 0.2676, 0.2503], ["In", "1a", 0, 0, 0], ["In", "6g", 0.1343, 0.7103, 0.7459]], "relaxed_in": "r²SCAN", "starting_structure": "a calculated one from the Alexandria database"}, "ground_state": {"method": "r²SCAN", "program": "our DFT code", "energy_above_hull_meV_per_atom": 31, "magnetic_order": "none"}, "run_times": {"this_property": ["Our DFT code, r²SCAN single point with Bader charges (21 atoms, 192 k-points): 22 s on 16 vCPUs (AMD EPYC)."]}}